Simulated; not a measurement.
{"formula": "GaS", "space_group": "R-3m", "property": "point defect", "of": {"defect": "Cl on S's site"}, "method": {"name": "r²SCAN+rVV10 supercell at one k-point, searched from several starting structures in PBEsol, corrected for its size, and set against HSE06's band edges", "program": "VASP 6.6.1, with our DFT code for the band edges and the permittivity, and pydefect 0.10.1 for the correction", "known_error": "Twenty donors' levels were 0.15 eV from measured ones on average, but the seven deeper than 0.1 eV were 0.4 off and the worst 1.4; formation energies were 0.5 eV off for Schottky and Frenkel pairs, nearly all in halides, and a like calculation of neutral oxygen vacancies was 0.8 eV off."}, "notes": ["Charges from +1 to −3 were calculated, in a supercell of 48 atoms whose images lie 10.8 Å apart. There, at one mean-value k-point, away from Γ, VASP relaxed 15 defect structures with PBEsol, and then, with r²SCAN+rVV10, the best at each charge that the defect held. A relaxation stops, often at its first step in the second functional, once it is predicted to gain under 4 meV more in the first or 8 meV in the second, and that gain is counted. One that runs out of steps may have up to 50 meV left. The size correction (after Kumagai and Oba) uses a static permittivity of 5.4 to 9.5 by axis.", "The remaining notes are on the crystal's structure and ground state.", "A real form can lie above another if it is made at high pressure or temperature. DFT can also misrank two forms, as r²SCAN puts rutile above anatase, and hcp Co above bcc.", "The gap in r²SCAN+rVV10 is typically 20 to 30% too narrow, by our tests."], "caution": "Some of these results are doubtful; see the notes after them.", "structure": {"cell": {"a": 3.588, "c": 23.256}, "sites": [["Ga", "6c", 0, 0, 0.0523], ["S", "6c", 0, 0, 0.2351]], "relaxed_in": "r²SCAN+rVV10", "starting_structure": "a calculated one from the Materials Project"}, "values": {"host_band_gap_eV": 2.42, "stable_charges": [1, -1], "transition_levels": [{"charges": "+1/-1", "above_valence_band_eV": 1.64, "below_conduction_band_eV": 0.78}], "formation_energy_with_fermi_level_at_valence_band_top_eV": {"+1": -0.1, "0": 1.66, "-1": 3.17, "-2": 5.66, "-3": 8.2}, "formation_energy_with_fermi_level_in_mid_gap_eV": 1.11, "growth_for_these_energies": {"favours_the_defect": "most", "chemical_potentials_from_elements_at_0_K_eV": {"Cl": -1.89, "S": -1.54}, "in_equilibrium_with": ["elemental Ga", "solid GaCl₂ (structure by analogy)"]}, "capture_of_a_carrier": {"charge_before": -1, "captures": "hole", "zero_phonon_line_eV": 1.51, "relaxation_energy_eV": 0.67, "mean_phonon_energy_meV": 20, "huang_rhys_factor": 33.1, "classical_barrier_to_nonradiative_capture_eV": 0.26, "emission_peak_if_radiative_eV": 0.84, "emission_width_at_300_K_eV": 0.45}}, "ground_state": {"method": "r²SCAN+rVV10", "program": "our DFT code", "energy_above_hull_meV_per_atom": 6, "magnetic_order": "none"}, "notes_on_the_results": {"notes": ["Aligned by the mean electrostatic potential, HSE06's valence-band top lies 0.29 eV below r²SCAN+rVV10's, and its conduction-band bottom 0.18 eV above r²SCAN+rVV10's, whose gap is 1.95 eV with the supercell's settings. Unless it is said below, a deep level stays put while those edges move, so its depth changes by that edge's shift.", "The level (+1/−1) takes more than one electron at once (negative U), and there the charge 0 lies 0.12 eV higher.", "At a charge of +1, it has 3 Ga at 2.48 Å, where S had 3 Ga at 2.33 Å. At a charge of −1, it has 2 Ga at 2.27 to 2.74 Å, where S had 3 Ga at 2.33 Å (of which 1 Ga is now 3.01 Å away), and lies 0.8 Å off the site.", "At a charge of −3 it or the atoms near it can rearrange, but the best such structure that was found misses being stable by 0.20 eV where it comes nearest: it has 2 Ga at 2.34 to 2.68 Å, where S had 3 Ga at 2.33 Å (of which 1 Ga is now 3.45 Å away), and lies 1.2 Å off the site, and one Ga atom has moved 0.9 Å towards the defect's site.", "At a charge of −1 the defect can capture a hole from the valence-band top, which frees 1.51 eV. The atoms then move, by 8.6 amu^½ Å in mass-weighted distance, and give 0.67 eV to phonons, so the emission peaks at 0.84 eV. Of that relaxation, 0.07 eV is the correction for the cell's size, mostly for the ions' polarisation beyond it. The motion and its forces are only those within the cell. By the forces that set off that motion, the phonons' mean energy is 20 meV, and so the Huang–Rhys factor is 33. That makes the band 0.28 eV wide at half its height in the cold, and 0.45 eV at 300 K. The two states' parabolas cross 0.26 eV up, which is the classical barrier to capture without light. Any error in HSE06's gap passes into these energies. This capture is at the level (0/−1), 1.51 eV above the valence-band top and 0.90 eV below the conduction-band bottom. That isn't among the levels above, since the state at a charge of 0 misses being stable by 0.12 eV where it comes nearest. In that state, with one unpaired electron and 41% of the atoms' spin on one Ga, it has 2 Ga at 2.40 Å, where S had 3 Ga at 2.33 Å (of which 1 Ga is now 2.94 Å away), and lies 0.5 Å off the site. Stiff modes rule the phonons' mean energy, so the Huang–Rhys factor is a lower bound. In our tests in GaN, this method's emission peaks were 0.15 to 0.9 eV too low.", "Cl₂ is taken as no richer than at 1000 K and 1 bar, and all else is at 0 K. With the Fermi level less than 0.10 eV above the valence-band top its energy is below zero, so it would form until it had pushed the Fermi level back.", "The size correction reaches 1.9 eV, so the energy at a charge of −3 is less sure. Only the nearest neighbours are listed, so longer bonds may be left out. HSE06 often makes so wide a gap too narrow, by a few tenths of an eV or, in the widest, by over 2 eV, so levels may lie further from one edge or both than is given, and one just inside the true gap may be missed. The edges' error also passes into the formation energies of charged states, and of those with a shallow or localised carrier.", "The remaining notes are on the crystal's structure and ground state.", "The crystal lies 6 meV per atom above another structure of this formula, a measured one (COD 9008966) in space group P6_3/mmc."]}, "run_times": {"this_property": ["Our DFT code, r²SCAN single point, 2 runs (4 atoms): 3 s (100 k-points) and 9 s (512 k-points) on 4 vCPUs (Intel Xeon).", "Our DFT code, r²SCAN single point with band energies, 3 runs (4 atoms): from 3 s (100 k-points, bands at 25 k-points) to 5 s (100 k-points, bands at 94 k-points) on 4 vCPUs, summing to 11 s.", "Our DFT code, HSE06 single point with band energies (4 atoms, 100 k-points, bands at 2 k-points): 8 s on 16 vCPUs (AMD EPYC).", "Our DFT code, r²SCAN DFPT Γ-point phonons, permittivity and Born charges with their ground state (4 atoms, 242 k-points, 512-point k-mesh for the density and further k-points of its own for the field's response): 44 s on 4 vCPUs (Intel Xeon 6975P-C).", "pydefect, finite-size charge corrections, 17 runs: 2 to 3 s each on 4 vCPUs (AMD EPYC), summing to 48 s.", "Its runs, timed or not, include those on the perfect crystal, and any on an element, but not those behind its hull of competing phases."]}}